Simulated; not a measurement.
{"formula": "LaNi2Sn2", "space_group": "P4/nmm", "property": "phonon-limited electrical resistivity", "method": {"name": "An attempt at harmonic phonons and their coupling to the electrons by linear response in PBEsol, with spin–orbit coupling", "program": "dft", "known_error": "In our tests on 16 heavy metals it gave 0.6 to 1.3 times the measured resistivities, and typically 0.85 times."}, "notes": ["The second relaxation has no spin–orbit coupling.", "It's in PBEsol since we don't run r²SCAN's linear response with spin–orbit coupling."], "structure": {"origin_choice": 2, "cell": {"a": 4.469, "c": 10.17}, "sites": [["La", "2c", 0.25, 0.25, 0.2396], ["Ni", "2a", 0.75, 0.25, 0], ["Ni", "2c", 0.25, 0.25, 0.6266], ["Sn", "2b", 0.75, 0.25, 0.5], ["Sn", "2c", 0.25, 0.25, 0.8767]], "relaxed_in": "r²SCAN", "starting_structure": "a calculated one from the Materials Project"}, "values": {"resistivity_300K_microohm_cm": null}, "ground_state": {"method": "r²SCAN", "program": "dft", "energy_above_hull_meV_per_atom": 0, "magnetic_order": "none"}, "notes_on_the_results": {"notes": ["No value is given. In PBEsol it has an imaginary harmonic phonon, of 4.2i meV at Γ. The crystal may distort, or be held by its atoms' own motion, or the functional may be wrong. A mode this small can also come from too few k-points. Over the two modes of that frequency, Ni has 62% of the atoms' mean square displacement and Sn 32%. That displacement is 100% in the plane of a and b. Of the mean square motion between Ni and its nearest neighbours (Sn), 2% is along the bonds and the rest across them. For the linear response, the crystal was first relaxed again in PBEsol, where its volume is 2.6% smaller."]}, "run_times": {"this_property": ["PBEsol single point, 2 runs (10 atoms): 7 s (75 k-points) and 18 s (432 k-points) on 4 vCPUs (AMD EPYC).", "PBEsol relaxation (10 atoms, 196 k-points, 5 steps): 17 s on 4 vCPUs (AMD EPYC).", "PBEsol+SOC DFPT electron–phonon coupling with its ground state, Boltzmann resistivity and Eliashberg equations, stopped early after an imaginary phonon (10 atoms, 216 k-points, 8-point q-mesh): 11 min on 60 vCPUs (Intel Xeon).", "Together these used 11 vCPU-hours."]}}